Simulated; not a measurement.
{"fragment": "SiH3SiH2SiH2", "formula": "Si3H7", "covered_by": "PF3*, 2 in the cell, or 1.8 a nm²", "face": "CoSi₂(111)", "about": "Part of a network of reactions for the thermal atomic layer deposition of CoSi2 on itself. The slab was cut from the crystal at rev-vdW-DF2's lattice (a = 5.349 Å), and is 10.7 Å thick, with its lowest 50% of atoms held and Si outermost. In rev-vdW-DF2 it had the lowest surface energy of 18 endings of 9 low-index faces that aren't polar, each in its smallest cell, at chemical potentials midway between those of the film's equilibria with its two neighbouring solids. In rev-vdW-DF2's tests of this slab with Cl, CO and an adatom, a finer k-mesh than the energies' moved an energy of adsorption by up to 0.02 eV (1.6%), a wider cell (where the site was the same) by 0.01 eV (1.2%), and more held layers by 0.09 eV (7.5%), where the percentages are of those energies' mean size.", "method": "Plane-wave PAW DFT in our DFT code. rev-vdW-DF2 made the structures and vibrations, from starts that learned potentials proposed, and r²SCAN+rVV10, optB88-vdW and RPBE are single points on those structures. optB88-vdW is close kin to rev-vdW-DF2, so their agreement shows little. RPBE has no dispersion, so it binds large fragments too weakly, to the slab and to each other. A star marks what is adsorbed. Energies are electronic, with no zero-point energy unless they say so. PET-MAD ran with D3 dispersion. The slab is Co36Si72, with its lowest 54 atoms held, in a cell of 1.12 nm² by 30 Å, with a dipole correction. Its k-mesh is 2×2 shifted for structures and 3×3 shifted for energies, which are extrapolated from a Gaussian smearing of 0.2 eV. Each energy had a search for lower electronic states. rev-vdW-DF2's also tested for a magnet, and the other methods have spin only where it found one. In a bond or a structure the slab's atoms are marked (s) and the layer's (l), and z is from the slab's highest atom under the layer alone. Atoms count as bonded within 1.22 times the sum of their covalent radii plus 0.1 Å, and hollows of different stacking aren't told apart. Wavenumbers are with the slab held still, so by the reduced mass the stretch of a bond to one of its atoms is too low, by up to about half where that atom is much the lighter. The layer is held still too, so the stretch of a heavy atom's bond to one of its light atoms can be several times too low. The layer's copies are spectators, and whatever the equation names is added to them. Every structure has that same count, which stay whole on the slab but are arranged anew, and its energy is taken against the layer alone, as its own search arranged it, which needn't be the lowest way. What is added can squeeze the spectators into the rest of a small cell, which can cost more than on a wide face at this coverage. Only a metal atom that is added, bare or in a complex, may bond to spectators, and not if one of its ligands is their like. Any other bond to one counts as another species, and so as another step. Whether such a layer would form, or last at a process's temperature, isn't tested here.", "the_layer_alone_in_rev-vdW-DF2": {"copies_by_their_bonds": {"P to 1 Co": 2}}, "known_errors": ["Against 9 binding energies of H, O and small molecules on Ru, Rh and Ir, derived from measurements, the mean absolute error was 0.33 eV (29% of the mean size) in rev-vdW-DF2, 0.49 (43%) in r²SCAN+rVV10, 0.33 (29%) in optB88-vdW and 0.29 (25%) in RPBE. In rev-vdW-DF2, all of them were too strong. RPBE's error is mostly that of NH₃ and two alkanes, which it binds too weakly or not at all. In rev-vdW-DF2, 7 differences between them of over 0.2 eV (0.61 on average) were 25% off, and 100% had the right sign. So rev-vdW-DF2 missed our pass mark (0.2 eV and 25%, with differences under 50% off and 85% right in sign). Trends between faces are barely tested. No measured case had a halogen, a precursor or a large ligand, or was on Mo or a compound.", "That check is of clean faces. Among spectators only two values were checked, water's binding among O on Ru and CO's barrier to burning among O on Rh (with 0.44 of a layer, against the measured 0.5), and the mean absolute error was 0.18 eV (20% of the mean size) in rev-vdW-DF2, 0.33 (37%) in r²SCAN+rVV10, 0.18 (21%) in optB88-vdW and 0.27 (30%) in RPBE. These are too few for a pass.", "A lower arrangement may exist. A fragment that is no step's reactant has seldom had such a start.", "Of 161 random states and tops on covered faces, a search twice as long from another seed found one lower by over 0.1 eV for 29 (18%), by 1.12 eV at most, and only a higher one for 25. It found one for 1 of the 2 that had none.", "In 14 random cases with no spin in the narrower cells, VASP's r²SCAN+rVV10 gave the saddles' heights over their two ends within 0.008 eV of this program's on average (1.0% of their mean size), and 0.04 eV at worst."], "search": "The learned potential PET-MAD relaxed 65 starts, and then 32 changes to the lowest. One more had DFT's state on the clean face, held while the spectators settled. Some were set aside, as it broke up (14 starts); a spectator rose out of contact with the slab (1 start). Another learned potential relaxed the lowest again. DFT relaxed 6 of the proposed structures.", "reaction": "3 SiH4(g) → SiH3SiH2SiH2* + 2.5 H2(g)", "its_energy_eV": {"covered": {"rev-vdW-DF2": -0.97, "r²SCAN+rVV10": -1.17, "optB88-vdW": -0.9, "RPBE": 0.03, "range": "1.20 eV, 156% of their mean size (0.27 eV without RPBE)", "signs": "too near zero to tell"}, "clean": {"rev-vdW-DF2": -1.04, "r²SCAN+rVV10": -1.11, "optB88-vdW": -0.97, "RPBE": -0.09}}, "rise_from_the_clean_face_eV": {"rev-vdW-DF2": 0.06, "r²SCAN+rVV10": -0.06, "optB88-vdW": 0.06, "RPBE": 0.12, "range": "0.18 eV, of values near zero (0.12 eV without RPBE)", "signs": "differ"}, "in_rev-vdW-DF2": {"bonded": "Si to 1 Co and 1 Si; H to 1 Si", "bonded_on_the_clean_face": "Si to 1 Co and 2 Si", "bonds_to_the_slab_Å": {"Si1–Co(s)": [2.27], "Si1–Si(s)": [2.49], "H2–Si(s)": [1.75]}, "own_bonds_Å": {"Si1–H2": 1.66, "Si1–H3": 1.51, "Si1–Si4": 2.35, "Si4–H5": 1.5, "Si4–H6": 1.49, "Si4–Si7": 2.36, "Si7–H8": 1.49, "Si7–H9": 1.49, "Si7–H10": 1.5}, "bader_charge_e": -0.07, "bader_charges_e": {"Si1": 1.05, "Si4": 1.35, "Si7": 2.0}, "work_function_eV": {"the_layer_alone": 5.28, "with_it": 4.89}, "wavenumbers_cm-1": "47 54 70 76 90 121 199 243 363 395 401 449 478 508 609 634 685 724 837 889 903 909 1032 1422 2060 2127 2129 2151 2155 2182", "to_the_nearest_spectators_Å": ["H9–F(l) 2.76", "Si7–F(l) 3.62"], "structure_Å": "Si1 0.00 0.00 1.71; H2 -0.27 1.64 1.75; H3 1.36 0.11 2.35; Si4 -1.53 -0.68 3.36; H5 -1.30 0.12 4.61; H6 -2.93 -0.46 2.89; Si7 -1.03 -2.96 3.72; H8 -0.45 -3.12 5.09; H9 -2.25 -3.81 3.60; H10 -0.02 -3.40 2.71; Co(s) -0.15 -0.46 -0.51; Si(s) -0.17 1.81 0.01; F(l) -4.70 -3.02 2.60; F(l) -1.35 -6.39 2.61"}, "doubts": ["Some of these results are doubtful; see the notes after them."], "notes_on_the_results": {"doubts": ["SiH3SiH2SiH2* on the clean face has a pose 0.38 eV lower in rev-vdW-DF2 that counts as broken, though its Si–H distance is only 2.06 Å, so its energy depends on where a bond is taken to end.", "In rev-vdW-DF2 2 of 4 starts of SiH3SiH2SiH2* on the clean face didn't stay as they were. The lowest of those became SiH3SiHSiH2* + H*, 0.38 eV below the given state, which may be short-lived."]}, "run_times": ["a search for a fragment's layers with the learned potential PET-MAD (144 atoms): 6,274 s on 16 vCPUs (AMD EPYC).", "anneals by molecular dynamics, and relaxations with a learned potential, and not DFT (116 atoms): 152 s on one shared H100.", "relaxations with a learned potential, and not DFT, 2 runs (116 to 126 atoms): 1 to 2 s each on one shared H100.", "rev-vdW-DF2 relaxation of a slab in our DFT code, 9 runs (116 to 126 atoms): 50 to 689 s each on 16 vCPUs (AMD EPYC, Intel Xeon).", "rev-vdW-DF2 single point on a slab in our DFT code, with a search for lower electronic states, 5 runs (116 to 126 atoms): 32 to 1,094 s each on 16 vCPUs (AMD EPYC, Intel Xeon).", "a search for a fragment's poses with the learned potential PET-MAD (118 atoms): 792 s on 16 vCPUs (AMD EPYC).", "a search for a fragment's poses among spectators with the learned potential PET-MAD (126 atoms): 559 s on 16 vCPUs (AMD EPYC).", "a search for spectators' places around a held fragment with the learned potential PET-MAD (126 atoms): 164 s on 16 vCPUs (AMD EPYC).", "r²SCAN+rVV10 single point on a slab in our DFT code, with a search for lower electronic states, 2 runs (116 to 126 atoms): 198 to 388 s each on 16 vCPUs (AMD EPYC).", "optB88-vdW single point on a slab in our DFT code, with a search for lower electronic states, 2 runs (116 to 126 atoms): 61 to 146 s each on 16 vCPUs (AMD EPYC, Intel Xeon).", "RPBE single point on a slab in our DFT code, with a search for lower electronic states, 2 runs (116 to 126 atoms): 69 to 74 s each on 16 vCPUs (AMD EPYC, Intel Xeon).", "rev-vdW-DF2 force constants of an adsorbate by finite differences in our DFT code, 2 runs (126 atoms): 1,175 to 1,399 s each on 16 vCPUs (Intel Xeon)."]}